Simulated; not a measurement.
{"material": "amorphous SiO₂/largely crystalline HfO₂ with an oxide layer of 50% Y and 50% Zr", "family": "dipole layers between amorphous silica and largely crystalline hafnia", "design": {"dopant": "Y", "codopant": "Zr", "share": 50}, "added_cations_1e14_per_cm2": {"Y": 3.63, "Zr": 3.63}, "method": "Learned potentials made this structure. NEP89 quenched the two films, and PET-MAD relaxed them, and then, with every mass set to 25 u, melted the middle of the stack at 5000 K, held it at 3200 K for 4.5 ps, cooled it to 1400 K in 9 ps and then to 100 K, and relaxed it. r²SCAN at 500 eV (PAW, Γ point, dipole correction) then relaxed it for up to 12 steps, towards 0.12 eV/Å. Atoms tagged 0 stayed where the potentials put them, and those tagged 2 moved as one body. The undoped stacks' and crystalline oxides' values were calculated beforehand in the DFT code, with the same PAW files. A threshold shift is the vacuum step of a blank, which is the same stack with a layer of HfO₂, less this stack's.", "check_against_measurements": "This method missed its check: for six elements, differences between mean shifts were 0.32 V off, where 0.25 was allowed and predicting no change gives 0.44. That supports a large change's direction, and not its size. The other quantities are unchecked. Measured with Y alone, in other stacks: −0.14 V for 0.1 nm of its oxide, and −0.22 V for 0.7 nm (Zheng et al., IEEE Transactions on Electron Devices, 2022). No measured shift was compared for Zr.", "limits": "There is no silicon channel, gate metal or fixed charge, and the layer was put at the interface by hand. The potentials have no explicit long-range electrostatics. PET-MAD's energies favour large dipoles more than r²SCAN's do, so it probably exaggerates differences between layers. The slab's free faces can set its gap. The melt's height is fixed by an assumed volume for each oxide, which the added thickness mostly repeats.", "note": "This is one small glass. Its step scatters from glass to glass by 0.6 to 1.2 V, depending on the layer, so only the mean of many is a prediction. A state's shares are as the DFT code divides it among the atoms, and another division would give other shares.", "zero_of_the_shifts": "The blank only adds HfO₂ to HfO₂, which should shift nothing, yet its vacuum step lies 0.26 ± 0.05 V from that of the stack with no layer, for an unknown cause. So the zero of these shifts is unsure by about that much, and those from the blank were mostly more negative than the measured ones.", "threshold_shift_of_all_cells_V": {"mean": -0.286, "standard_error": 0.068, "cells": 128, "mean_from_the_stack_with_no_layer": -0.021}, "r2SCAN": {"vacuum_step_hafnia_less_silica_eV": -0.953, "slab_gap_eV": 4.122, "highest_filled_state_shares": {"Si": 0.01, "O": 0.95, "Hf": 0.01, "Y": 0.01, "Zr": 0.01}, "lowest_empty_state_shares": {"Si": 0.03, "O": 0.43, "Hf": 0.04, "Y": 0.03, "Zr": 0.47}, "threshold_shift_V": -1.022, "largest_force_left_eV_per_angstrom": 0.1, "dopants": {"Y": {"effective_coordination_number": 5.41, "oxygen_bond_angstrom": 2.294, "share_of_its_oxygens_on_Si": 0.24, "share_of_its_oxygens_on_Hf": 0.53}, "Zr": {"effective_coordination_number": 4.35, "oxygen_bond_angstrom": 2.023, "share_of_its_oxygens_on_Si": 0.29, "share_of_its_oxygens_on_Hf": 0.47}}, "Si_O_Si_bridges": 42, "oxygens_on_one_Si": 12, "O_O_bonds": 0}, "structure_from_the_learned_potentials": {"cell_angstrom": [10.5, 10.5, 29.0], "elements": "Si Si O O O Si O Si Si O O Si O O Si O O O O O O Si O O Si Si Si Si O O O Si O O O O Si O Si O O O O O Si O O O Si O O Si O Si O O Si O O O Si O Si O O O O O Si O Si O O O O Hf O Hf O Hf O O Hf O Hf Hf O O Hf O O O Hf O Hf O Hf O O O Hf O Hf O Hf Hf O Hf O O O O O O O O O O O O Hf O O O O Hf Hf O O Hf O O O Hf Hf Hf O Hf O O Hf O O O Y O O Zr O O O O O O Y O O O Zr Y Y O O Zr Zr O", "tags": "0110110001000111101101101011110110011101111111001001001110100000110001002121111122221222211212122111112211122121112121212212121212222122211122111111111111111111111111", "positions_angstrom": [[5.265, 9.789, 6.127], [7.592, 5.74, 9.171], [1.353, 6.586, 13.022], [4.364, 3.748, 6.532], [8.655, 5.182, 10.318], [1.758, 5.086, 12.484], [2.082, 4.79, 7.183], [4.171, 7.804, 8.141], [0.012, 1.104, 6.854], [4.468, 10.294, 11.627], [4.382, 6.175, 7.86], [0.307, 8.926, 5.863], [2.952, 1.602, 7.337], [8.504, 0.062, 10.57], [8.987, 9.068, 10.949], [8.198, 1.584, 12.611], [9.125, 3.907, 16.508], [5.263, 8.869, 7.505], [9.65, 2.68, 10.649], [8.992, 10.283, 14.441], [6.665, 4.502, 8.653], [3.382, 9.684, 10.567], [1.788, 2.922, 9.091], [0.81, 10.486, 5.966], [7.756, 0.72, 13.965], [8.231, 9.89, 6.1], [1.06, 9.948, 12.504], [6.605, 7.132, 11.521], [5.132, 3.961, 13.686], [4.068, 9.061, 14.082], [0.596, 0.721, 8.352], [7.33, 0.799, 20.031], [3.498, 1.638, 14.925], [3.448, 6.298, 5.491], [4.139, 8.991, 5.201], [8.085, 7.894, 11.742], [5.141, 9.508, 12.898], [7.193, 2.291, 10.207], [2.056, 1.378, 8.67], [2.137, 9.236, 11.507], [9.444, 8.289, 9.634], [1.127, 9.318, 13.994], [6.627, 6.848, 9.917], [6.188, 5.727, 12.204], [10.012, 4.234, 10.257], [6.392, 10.301, 13.551], [1.498, 8.148, 5.072], [10.365, 4.466, 8.659], [8.415, 1.656, 11.024], [6.758, 9.815, 5.441], [2.825, 8.132, 7.282], [6.073, 3.262, 9.588], [8.307, 6.558, 7.952], [2.994, 7.885, 5.674], [3.888, 8.395, 9.66], [2.886, 0.433, 9.664], [4.941, 4.616, 12.234], [8.932, 0.849, 6.491], [10.172, 9.188, 12.023], [9.318, 9.075, 5.173], [3.603, 5.219, 6.752], [0.397, 2.699, 6.744], [4.455, 2.186, 7.139], [5.073, 0.924, 6.302], [5.174, 3.781, 10.836], [0.697, 4.769, 11.25], [5.297, 2.321, 8.538], [10.45, 8.149, 7.281], [1.056, 3.74, 7.852], [5.553, 8.144, 12.138], [9.045, 8.014, 8.11], [8.076, 9.159, 7.532], [2.083, 5.701, 23.869], [2.065, 1.842, 20.058], [9.078, 5.701, 23.865], [10.405, 9.67, 15.781], [7.939, 7.65, 14.323], [3.818, 6.006, 19.788], [3.822, 10.006, 18.215], [9.064, 8.632, 18.698], [9.072, 2.892, 23.925], [2.077, 0.45, 23.875], [0.329, 1.742, 23.503], [0.333, 0.489, 21.919], [9.222, 3.498, 18.456], [9.085, 9.58, 22.405], [9.083, 0.452, 23.876], [0.329, 3.215, 22.116], [3.83, 6.991, 23.501], [7.318, 4.373, 18.508], [3.84, 7.48, 18.319], [5.58, 8.141, 23.928], [7.301, 5.929, 19.826], [5.576, 0.45, 23.861], [2.08, 8.564, 18.493], [7.338, 0.484, 21.919], [2.081, 4.328, 22.398], [9.205, 4.566, 20.243], [2.099, 4.58, 20.202], [0.294, 2.234, 18.404], [5.479, 3.379, 18.535], [5.954, 1.685, 19.769], [9.076, 4.326, 22.399], [7.316, 5.737, 21.919], [0.357, 6.053, 19.826], [3.796, 0.73, 19.823], [0.63, 1.003, 15.719], [5.573, 4.331, 22.402], [2.083, 2.893, 23.926], [7.27, 7.386, 18.22], [2.08, 8.143, 23.927], [9.019, 7.058, 20.038], [2.048, 9.84, 20.144], [5.606, 7.072, 20.07], [7.335, 8.461, 22.116], [8.636, 1.726, 19.677], [5.576, 5.699, 23.88], [9.397, 9.786, 20.347], [3.818, 0.482, 21.914], [0.417, 4.796, 18.208], [5.581, 9.572, 22.398], [5.573, 2.891, 23.926], [2.093, 7.129, 20.05], [3.831, 8.457, 22.108], [5.7, 8.971, 16.608], [3.825, 1.742, 23.495], [2.08, 3.302, 18.52], [3.827, 3.205, 22.1], [5.488, 4.57, 20.28], [7.33, 6.99, 23.503], [0.333, 8.461, 22.106], [0.335, 5.738, 21.914], [7.323, 3.211, 22.106], [0.324, 0.703, 19.753], [0.333, 6.995, 23.497], [2.082, 9.579, 22.4], [3.835, 5.734, 21.917], [5.529, 8.642, 18.716], [0.272, 9.972, 18.093], [0.217, 7.373, 15.28], [7.326, 1.744, 23.497], [9.085, 8.141, 23.928], [7.301, 9.99, 19.029], [5.221, 9.751, 20.362], [4.069, 10.36, 16.026], [3.364, 5.136, 12.096], [5.734, 3.279, 16.605], [1.675, 2.039, 14.474], [1.547, 4.015, 13.716], [0.324, 7.485, 18.313], [2.706, 6.047, 15.522], [8.793, 8.813, 16.705], [1.198, 1.028, 12.691], [2.215, 8.936, 16.332], [4.044, 4.256, 15.651], [7.339, 1.814, 15.021], [6.237, 5.842, 15.787], [3.853, 4.677, 18.191], [9.608, 7.044, 13.588], [7.366, 3.962, 15.149], [0.466, 5.058, 15.852], [3.822, 2.143, 18.325], [9.341, 5.234, 14.119], [2.358, 7.718, 14.645], [7.053, 7.592, 16.075], [1.981, 3.465, 16.371]]}, "structure_after_r2SCAN": {"cell_angstrom": [10.5, 10.5, 29.0], "elements": "Si Si O O O Si O Si Si O O Si O O Si O O O O O O Si O O Si Si Si Si O O O Si O O O O Si O Si O O O O O Si O O O Si O O Si O Si O O Si O O O Si O Si O O O O O Si O Si O O O O Hf O Hf O Hf O O Hf O Hf Hf O O Hf O O O Hf O Hf O Hf O O O Hf O Hf O Hf Hf O Hf O O O O O O O O O O O O Hf O O O O Hf Hf O O Hf O O O Hf Hf Hf O Hf O O Hf O O O Y O O Zr O O O O O O Y O O O Zr Y Y O O Zr Zr O", "tags": "0110110001000111101101101011110110011101111111001001001110100000110001002121111122221222211212122111112211122121112121212212121212222122211122111111111111111111111111", "positions_angstrom": [[5.265, 9.789, 6.127], [7.575, 5.749, 9.163], [1.297, 6.628, 12.896], [4.364, 3.748, 6.532], [8.642, 5.215, 10.313], [1.735, 5.132, 12.4], [2.082, 4.79, 7.183], [4.171, 7.804, 8.141], [0.012, 1.104, 6.854], [4.426, 10.302, 11.586], [4.382, 6.175, 7.86], [0.307, 8.926, 5.863], [2.952, 1.602, 7.337], [8.5, 0.103, 10.542], [8.948, 9.1, 10.912], [8.131, 1.609, 12.602], [8.963, 3.945, 16.308], [5.263, 8.869, 7.505], [9.621, 2.706, 10.645], [8.905, 10.153, 14.271], [6.665, 4.502, 8.653], [3.353, 9.676, 10.532], [1.791, 2.921, 9.086], [0.81, 10.486, 5.966], [7.698, 0.666, 13.914], [8.231, 9.89, 6.1], [1.0, 9.978, 12.408], [6.548, 7.143, 11.475], [5.083, 3.924, 13.58], [3.99, 9.028, 13.991], [0.596, 0.721, 8.352], [7.164, 0.719, 19.824], [3.336, 1.564, 14.728], [3.448, 6.298, 5.491], [4.139, 8.991, 5.201], [8.006, 7.948, 11.665], [5.078, 9.494, 12.844], [7.162, 2.323, 10.224], [2.056, 1.378, 8.67], [2.08, 9.24, 11.429], [9.444, 8.304, 9.624], [1.153, 9.436, 13.914], [6.585, 6.856, 9.87], [6.162, 5.723, 12.141], [9.987, 4.25, 10.241], [6.326, 10.284, 13.482], [1.498, 8.148, 5.072], [10.365, 4.466, 8.659], [8.392, 1.686, 11.024], [6.758, 9.815, 5.441], [2.825, 8.132, 7.282], [6.054, 3.275, 9.576], [8.307, 6.558, 7.952], [2.994, 7.885, 5.674], [3.878, 8.383, 9.651], [2.9, 0.432, 9.631], [4.896, 4.636, 12.161], [8.932, 0.849, 6.491], [10.134, 9.141, 11.986], [9.318, 9.075, 5.173], [3.603, 5.219, 6.752], [0.397, 2.699, 6.744], [4.455, 2.186, 7.139], [5.073, 0.924, 6.302], [5.102, 3.804, 10.768], [0.702, 4.789, 11.168], [5.297, 2.321, 8.538], [10.45, 8.149, 7.281], [1.056, 3.74, 7.852], [5.472, 8.13, 12.074], [9.045, 8.014, 8.11], [8.076, 9.159, 7.532], [1.909, 5.632, 23.648], [1.893, 1.772, 19.839], [8.904, 5.632, 23.645], [10.305, 9.636, 15.674], [7.736, 7.487, 14.136], [3.652, 5.919, 19.577], [3.656, 9.914, 18.052], [8.881, 8.55, 18.495], [8.898, 2.823, 23.704], [1.903, 0.382, 23.654], [0.156, 1.674, 23.282], [0.159, 0.42, 21.699], [9.06, 3.435, 18.226], [8.911, 9.511, 22.185], [8.909, 0.383, 23.656], [0.155, 3.146, 21.896], [3.656, 6.922, 23.281], [7.144, 4.281, 18.294], [3.673, 7.393, 18.125], [5.406, 8.072, 23.708], [7.129, 5.838, 19.604], [5.402, 0.382, 23.641], [1.924, 8.482, 18.319], [7.164, 0.415, 21.698], [1.907, 4.26, 22.177], [9.036, 4.489, 20.014], [1.937, 4.506, 19.985], [0.123, 2.165, 18.19], [5.309, 3.289, 18.321], [5.788, 1.602, 19.551], [8.902, 4.257, 22.179], [7.142, 5.668, 21.698], [0.186, 5.982, 19.614], [3.627, 0.665, 19.622], [0.451, 1.008, 15.554], [5.399, 4.262, 22.181], [1.909, 2.824, 23.705], [7.098, 7.3, 18.024], [1.906, 8.074, 23.706], [8.843, 6.979, 19.826], [1.865, 9.777, 19.944], [5.441, 6.988, 19.874], [7.161, 8.392, 21.896], [8.466, 1.648, 19.458], [5.402, 5.63, 23.659], [9.215, 9.721, 20.132], [3.644, 0.413, 21.693], [0.265, 4.723, 18.003], [5.407, 9.504, 22.177], [5.399, 2.822, 23.705], [1.926, 7.05, 19.855], [3.658, 8.389, 21.888], [5.54, 8.929, 16.445], [3.651, 1.673, 23.274], [1.908, 3.223, 18.307], [3.654, 3.136, 21.88], [5.314, 4.487, 20.058], [7.156, 6.922, 23.282], [0.159, 8.392, 21.886], [0.161, 5.67, 21.694], [7.149, 3.142, 21.886], [0.139, 0.644, 19.544], [0.159, 6.926, 23.276], [1.908, 9.51, 22.179], [3.661, 5.666, 21.697], [5.361, 8.558, 18.533], [0.09, 9.911, 17.886], [0.087, 7.446, 15.07], [7.152, 1.676, 23.277], [8.912, 8.072, 23.708], [7.13, 9.913, 18.816], [5.066, 9.689, 20.157], [3.914, 10.359, 15.909], [3.346, 5.219, 12.037], [5.545, 3.193, 16.392], [1.532, 2.033, 14.327], [1.548, 4.049, 13.608], [0.159, 7.414, 18.107], [2.537, 6.071, 15.415], [8.636, 8.718, 16.506], [1.046, 1.067, 12.493], [2.063, 8.914, 16.203], [3.883, 4.298, 15.5], [7.322, 1.712, 15.035], [6.024, 5.784, 15.65], [3.695, 4.591, 17.971], [9.471, 7.056, 13.421], [7.174, 3.876, 14.994], [0.334, 5.073, 15.673], [3.651, 2.045, 18.092], [9.341, 5.224, 13.907], [2.253, 7.733, 14.492], [6.871, 7.533, 15.896], [1.827, 3.428, 16.176]]}, "run_times": ["melt and quench of 2 cells with the learned potential PET-MAD, 64 runs (166 atoms): 2,063 to 6,118 s each on 4 vCPUs (AMD EPYC, Intel Xeon).", "r²SCAN relaxation, 128 runs (166 atoms): 125 to 1,102 s each on 16 vCPUs (AMD EPYC, Intel Xeon).", "HSE06 single point, 4 runs (166 atoms): 423 to 1,475 s each on 16 vCPUs (AMD EPYC, Intel Xeon)."]}